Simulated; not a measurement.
{"formula": "Ti3SnO8", "space_group": "Immm", "property": "elastic stiffness", "method": {"name": "r²SCAN, from the stresses under strains of about 1% with the atoms relaxed, at 0 K", "program": "dft", "known_error": "In our tests of r²SCAN on semiconductors and insulators without moments, the bulk modulus was typically 6% from the measured one (167 crystals), and the shear modulus 4%, mostly too high (57)."}, "notes": ["The constants are the independent ones, in Voigt's notation, with x along a and y in the plane of a and b.", "The first three moduli are a polycrystal's, as Hill's means of Reuss's and Voigt's bounds, and they give the sound speeds and the Debye temperature. The hydrostatic bulk modulus is a single crystal's, in the limit of zero pressure. The minimum conductivity is Cahill's estimate of what vibrations alone would carry in the same solid fully disordered, at high temperature, and isn't the crystal's.", "An elastically stable crystal can still have unstable vibrations.", "The values leave out spin–orbit coupling.", "The remaining notes are on the crystal's structure and ground state.", "Another structure of this formula, one from Alexandria in space group P2, lies 14 meV per atom below the crystal.", "The gap in r²SCAN is typically 20 to 30% too narrow, by our tests."], "values": {"bulk_modulus_GPa": 228, "shear_modulus_GPa": 110, "young_modulus_GPa": 285, "poisson_ratio": 0.29, "elastically_stable": true, "elastic_constants_GPa": {"C11": 478, "C12": 176, "C13": 150, "C22": 471, "C23": 13.6, "C33": 455, "C44": 43.1, "C55": 104, "C66": 129}, "density_g_per_cm3": 4.98, "hydrostatic_bulk_modulus_GPa": 224, "bulk_modulus_bounds_GPa": [224, 232], "shear_modulus_bounds_GPa": [94.3, 126], "universal_anisotropy_index": 1.7, "bulk_over_shear_modulus": 2.06, "young_moduli_along_x_y_z_GPa": [366, 402, 404], "linear_compressibilities_along_x_y_z_per_TPa": [0.86, 1.75, 1.86], "longitudinal_sound_speed_km_per_s": 8.67, "transverse_sound_speed_km_per_s": 4.7, "mean_sound_speed_km_per_s": 5.25, "debye_temperature_K": 706, "minimum_lattice_thermal_conductivity_W_per_m_K": 2.1}, "structure": {"cell": {"a": 6.032, "b": 6.565, "c": 6.568}, "sites": [["Ti", "2a", 0, 0, 0], ["Ti", "4f", 0.2513, 0.5, 0], ["Sn", "2b", 0, 0.5, 0.5], ["O", "4i", 0, 0, 0.3072], ["O", "4j", 0.5, 0, 0.3105], ["O", "8n", 0.2384, 0.1997, 0]], "relaxed_in": "r²SCAN", "starting_structure": "an ordered model of a disordered alloy, made by putting other elements into a structure from the Materials Project or the Crystallography Open Database and relaxing it with the learned potential PET-OMat"}, "ground_state": {"method": "r²SCAN", "program": "dft", "energy_above_hull_meV_per_atom": 37, "magnetic_order": "none"}, "run_times": {"this_property": ["r²SCAN relaxation in a fixed cell for the elastic constants, 7 runs (12 atoms, 192 k-points): from 5 s (2 steps) to 13 s (9 steps) on 16 vCPUs (AMD EPYC), summing to 62 s."]}}